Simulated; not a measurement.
{"formula": "AgPbI3", "space_group": "Cmc2_1", "property": "electric field gradients and quadrupole couplings", "method": {"name": "r²SCAN+rVV10", "program": "dft", "known_error": "In our tests on 74 crystals, 83 quadrupole couplings of various elements lay typically 10% from the measured ones, and within 25% four times in five, though small ones can be far off."}, "notes": ["The gradients are for atoms at rest. Vzz is the tensor's principal value of largest size. A coupling is the size of eQVzz/h, for the isotope's tabulated quadrupole moment Q (Stone, IAEA, INDC(NDS)-0833, 2021). A site's number counts its element's sites in the structure's order.", "Spin–orbit coupling is left out, which can move the gradients at and beside Pb and I. In our tests it moved some heavy elements' by next to nothing, and Bi's in Bi₂Se₃ by over half.", "We haven't compared a gradient at Pb with measurement, so the known error doesn't cover it.", "The remaining notes are on the crystal's structure and ground state.", "r²SCAN+rVV10 puts Cu's and Ag's filled d levels too high, so such a compound's gap is typically 1 to 2 eV too narrow, and can close.", "With spin–orbit coupling a gap in r²SCAN+rVV10 is usually too narrow, so it needn't be nearer the real one than the gap without."], "structure": {"cell": {"a": 4.624, "b": 22.988, "c": 7.404}, "sites": [["Ag", "4a", 0, 0.1122, 0], ["Pb", "4a", 0, 0.3431, 0.1013], ["I", "4a", 0, 0.0961, 0.3788], ["I", "4a", 0, 0.2256, 0.8394], ["I", "4a", 0, 0.4465, 0.3714]], "relaxed_in": "r²SCAN+rVV10", "starting_structure": "a calculated one from the Alexandria database"}, "values": {"sites": {"Ag": {"Vzz_1e21_V_per_m2": -1.61, "asymmetry": 0.41}, "Pb": {"Vzz_1e21_V_per_m2": -5.53, "asymmetry": 0.59}, "I1": {"Vzz_1e21_V_per_m2": -21.8, "asymmetry": 0.43, "Vzz_axis": "at 64° to its shortest bond (to Ag)", "isotope": "127I", "quadrupole_coupling_size_MHz": 363, "highest_NQR_line_MHz": 105}, "I2": {"Vzz_1e21_V_per_m2": 18.2, "asymmetry": 0.03, "Vzz_axis": "at 44° to its shortest bond (to Ag)", "isotope": "127I", "quadrupole_coupling_size_MHz": 303, "highest_NQR_line_MHz": 90.9}, "I3": {"Vzz_1e21_V_per_m2": -15.2, "asymmetry": 0.16, "Vzz_axis": "at 59° to its shortest bond (to Ag)", "isotope": "127I", "quadrupole_coupling_size_MHz": 253, "highest_NQR_line_MHz": 75.6}}}, "ground_state": {"method": "r²SCAN+rVV10", "program": "dft", "energy_above_hull_meV_per_atom": 30, "magnetic_order": "none"}, "notes_on_the_results": {"notes": ["By Löwdin's projections, I1's p orbital along the axis of Vzz holds 1.89 electrons, and the two across it 1.71 each on average; I2's p orbital along the axis of Vzz holds 1.69 electrons, and the two across it 1.82 each on average; I3's p orbital along the axis of Vzz holds 1.86 electrons, and the two across it 1.75 each on average. These counts move charge from anions to cations, so they compare only between sites with like neighbours, and to about 0.03 electron. In our tests an imbalance of under 0.2 electron followed the gradient poorly."]}, "run_times": {"this_property": ["r²SCAN+rVV10 single point with electric field gradients (10 atoms, 135 k-points): 69 s on 4 vCPUs (Intel Xeon).", "r²SCAN+rVV10 single point (10 atoms, 135 k-points): 93 s on 4 vCPUs (Intel Xeon).", "Together these used 11 vCPU-minutes."]}}